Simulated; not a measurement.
{"series": "Al through sheets with a six-atom hole (one ring) whose 6 rim atoms each carry one H", "what_changes": "the sheet", "about": "These values are gathered from the members' own records, and the series may have further members that aren't given here. A pair of members is compared in the methods that have both. The methods disagree on it if two put it in opposite orders, each by more than any stated margin, and it's otherwise too close to tell if one is within that margin. Signs are counted likewise. A percentage is null where the mean size is within the margin. Agreement between methods doesn't show that they're right.", "quantities": [{"quantity": "the barrier for one neutral atom to pass through, from where it lands on the upper face (0 where it falls into the opening; a low one can hide a deep trap, as it leaves out the energy to get away), in eV", "methods_and_checks": ["Plane-wave PAW DFT in our DFT code, on a neutral, free-standing sheet. r²SCAN+rVV10 (in TaS₂ and NbS₂, rev-vdW-DF2) relaxed the minima and paths, which the learned potential PET-MAD-S 1.6 proposed, and the other functionals are single points at its structures. The barriers are unchecked, as we found no measured one for a metal's passage through a known opening. Against related measurements, mostly on supported sheets or bulk crystals, r²SCAN+rVV10 missed two of our marks. Taking a top under the free atom's energy plus 0.3 eV as passable, it gave 4 of 5 reported outcomes (3 of them inferred with DFT's help), but not the only one that was blocked, Au at bilayer silica. For K on graphene it gave a binding 46% (0.46 eV) stronger, and a height just over 7% lower, than those on graphite, against marks of 25% and 7%. It met our marks on 6 bond lengths in graphene's holes (1.2% off on average; 4 are EXAFS fits of N-doped carbon powders) and on adatoms' sites and magnetism (5 of 6 right, but not Co's site). The search can miss a lower path or minimum. A second one, with other random starts and twice the effort, moved 5 of 58 random cases' barriers by over 0.1 eV: one down by 0.4 eV (53%), and four up by 8 to 14%. Another learned potential led DFT to a barrier over 0.1 eV lower in 2 of 27 (by 4 to 5%), and to such a deeper minimum in 1 of 28 (by 7% of its binding). Cells about twice as large moved 10 barriers by 0.05 eV on average (1.5% of their mean, but 45% of the smallest), and their binding energies by up to 7%, though the cases that depend most on the k-mesh weren't among them. In 4 cases VASP, on the same structures, differed by up to 0.02 eV in the barrier (at most 8%) and up to 0.13 eV in the binding energy (29% of that one)."], "members": [{"member": "graphene", "r²SCAN+rVV10": 1.54, "HSE06+rVV10": 1.63, "rev-vdW-DF2": 1.69, "RPBE": 1.65}, {"member": "monolayer h-BN", "r²SCAN+rVV10": 1.0, "HSE06+rVV10": 1.09, "rev-vdW-DF2": 1.04, "RPBE": 0.91}], "agreement": {"margin": 0.1, "all methods": {"on_each_member's_sign": {"agree": 2, "disagree": 0}, "on_each_pair's_order": {"agree": 1, "disagree": 0}}, "HSE06+rVV10 against r²SCAN+rVV10": {"on_each_member's_sign": {"agree": 2, "disagree": 0}, "on_each_pair's_order": {"agree": 1, "disagree": 0}, "mean_difference": 0.09, "mean_absolute_difference_as_percent_of_the_mean_size": 7.1, "mean_absolute_difference_in_changes_between_members_as_percent_of_their_mean_size": 0.0}, "rev-vdW-DF2 against r²SCAN+rVV10": {"on_each_member's_sign": {"agree": 2, "disagree": 0}, "on_each_pair's_order": {"agree": 1, "disagree": 0}, "mean_difference": 0.095, "mean_absolute_difference_as_percent_of_the_mean_size": 7.5, "mean_absolute_difference_in_changes_between_members_as_percent_of_their_mean_size": 20.4}, "RPBE against r²SCAN+rVV10": {"on_each_member's_sign": {"agree": 2, "disagree": 0}, "on_each_pair's_order": {"agree": 1, "disagree": 0}, "mean_difference": 0.01, "mean_absolute_difference_as_percent_of_the_mean_size": 7.9, "mean_absolute_difference_in_changes_between_members_as_percent_of_their_mean_size": 37.0}}}, {"quantity": "the atom's binding energy in the deepest minimum that was found at the opening with the sheet's atoms in their places, from the free atom (positive where it binds), in eV", "methods_and_checks": ["Plane-wave PAW DFT in our DFT code, on a neutral, free-standing sheet. r²SCAN+rVV10 (in TaS₂ and NbS₂, rev-vdW-DF2) relaxed the minima and paths, which the learned potential PET-MAD-S 1.6 proposed, and the other functionals are single points at its structures. The barriers are unchecked, as we found no measured one for a metal's passage through a known opening. Against related measurements, mostly on supported sheets or bulk crystals, r²SCAN+rVV10 missed two of our marks. Taking a top under the free atom's energy plus 0.3 eV as passable, it gave 4 of 5 reported outcomes (3 of them inferred with DFT's help), but not the only one that was blocked, Au at bilayer silica. For K on graphene it gave a binding 46% (0.46 eV) stronger, and a height just over 7% lower, than those on graphite, against marks of 25% and 7%. It met our marks on 6 bond lengths in graphene's holes (1.2% off on average; 4 are EXAFS fits of N-doped carbon powders) and on adatoms' sites and magnetism (5 of 6 right, but not Co's site). The search can miss a lower path or minimum. A second one, with other random starts and twice the effort, moved 5 of 58 random cases' barriers by over 0.1 eV: one down by 0.4 eV (53%), and four up by 8 to 14%. Another learned potential led DFT to a barrier over 0.1 eV lower in 2 of 27 (by 4 to 5%), and to such a deeper minimum in 1 of 28 (by 7% of its binding). Cells about twice as large moved 10 barriers by 0.05 eV on average (1.5% of their mean, but 45% of the smallest), and their binding energies by up to 7%, though the cases that depend most on the k-mesh weren't among them. In 4 cases VASP, on the same structures, differed by up to 0.02 eV in the barrier (at most 8%) and up to 0.13 eV in the binding energy (29% of that one)."], "members": [{"member": "graphene", "r²SCAN+rVV10": 1.33, "HSE06+rVV10": 1.3, "rev-vdW-DF2": 1.31, "RPBE": 0.89}, {"member": "monolayer h-BN", "r²SCAN+rVV10": 0.66, "HSE06+rVV10": 0.65, "rev-vdW-DF2": 0.65, "RPBE": 0.28}], "agreement": {"margin": 0.1, "all methods": {"on_each_member's_sign": {"agree": 2, "disagree": 0}, "on_each_pair's_order": {"agree": 1, "disagree": 0}}, "HSE06+rVV10 against r²SCAN+rVV10": {"on_each_member's_sign": {"agree": 2, "disagree": 0}, "on_each_pair's_order": {"agree": 1, "disagree": 0}, "mean_difference": -0.02, "mean_absolute_difference_as_percent_of_the_mean_size": 2.0, "mean_absolute_difference_in_changes_between_members_as_percent_of_their_mean_size": 3.0}, "rev-vdW-DF2 against r²SCAN+rVV10": {"on_each_member's_sign": {"agree": 2, "disagree": 0}, "on_each_pair's_order": {"agree": 1, "disagree": 0}, "mean_difference": -0.015, "mean_absolute_difference_as_percent_of_the_mean_size": 1.5, "mean_absolute_difference_in_changes_between_members_as_percent_of_their_mean_size": 1.5}, "RPBE against r²SCAN+rVV10": {"on_each_member's_sign": {"agree": 2, "disagree": 0}, "on_each_pair's_order": {"agree": 1, "disagree": 0}, "mean_difference": -0.41, "mean_absolute_difference_as_percent_of_the_mean_size": 41.2, "mean_absolute_difference_in_changes_between_members_as_percent_of_their_mean_size": 9.0}}}]}